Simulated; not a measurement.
{"formula": "Ba2BiAlS5", "space_group": "Cmc2_1", "property": "band gap under pressure", "method": {"name": "r²SCAN+rVV10, from cells of slightly less and more volume with the shape and atoms relaxed, at 0 K", "program": "dft", "known_error": "In our tests of r²SCAN on nine mostly stiff crystals without moments, the gap's dE/d ln V was on average 1.0 eV from the measured one and its dE/dP 7 meV per GPa, though a soft crystal's error per GPa can be many times that."}, "notes": ["The slopes leave out spin–orbit coupling, which can change them.", "The remaining notes are on the crystal's structure and ground state.", "Without spin–orbit coupling, the gap in r²SCAN+rVV10 of a compound of Pb, Bi or Po can be far wider than the real one, as it is in PbTe and Bi₂Te₃.", "With spin–orbit coupling a gap in r²SCAN+rVV10 is usually too narrow, so it needn't be nearer the real one than the gap without."], "caution": "Some of these results are doubtful; see the notes after them.", "structure": {"cell": {"a": 4.065, "b": 17.929, "c": 13.096}, "sites": [["Ba", "4a", 0, 0.1133, 0], ["Ba", "4a", 0, 0.1317, 0.3543], ["Bi", "4a", 0, 0.2027, 0.651], ["Al", "4a", 0, 0.4491, 0.2654], ["S", "4a", 0, 0.0264, 0.6791], ["S", "4a", 0, 0.2903, 0.0091], ["S", "4a", 0, 0.3255, 0.3072], ["S", "4a", 0, 0.346, 0.6748], ["S", "4a", 0, 0.4928, 0.9143]], "relaxed_in": "r²SCAN+rVV10", "starting_structure": "a calculated one from the Alexandria database"}, "values": {"gap_slope_with_pressure_meV_per_GPa": -17.4, "gap_slope_with_log_volume_eV": 0.82, "least_direct_gap_slope_with_log_volume_eV": 0.39, "hydrostatic_bulk_modulus_GPa": 46.8}, "ground_state": {"method": "r²SCAN+rVV10", "program": "dft", "energy_above_hull_meV_per_atom": 33, "band_gap_eV": 2.38, "band_gap_with_spin_orbit_eV": 1.92, "magnetic_order": "none"}, "notes_on_the_results": {"notes": ["With 2% less and more volume (steps of 0.02 in ln V), and the shape and atoms relaxed, the pressure changes by +0.98 and −0.89 GPa, which is a bulk modulus of 46.8 GPa. Each 1% of volume changes a by 0.21%, b by 0.39% and c by 0.40%.", "The r²SCAN+rVV10 gap changes by −17 meV when squeezed and by +15 meV when stretched, so dE/d ln V is 0.82 eV and dE/dP is −17.4 meV per GPa.", "The least direct gap changes by −8 meV when squeezed and by +7 meV when stretched, so its dE/d ln V is 0.39 eV and its dE/dP is −8.4 meV per GPa.", "A slope of under 1 eV in the volume is within the method's error, so even its sign is unsure.", "The remaining notes are on the crystal's structure and ground state.", "The crystal lies 33 meV per atom above another structure of this formula, one built by analogy with a form of Ba₂BiGaS₅, in space group Pnma."]}, "run_times": {"this_property": ["r²SCAN+rVV10 relaxation in a fixed cell, 8 runs (18 atoms, 120 k-points): from 24 s (3 steps) to 54 s (6 steps) on 16 vCPUs (AMD EPYC), summing to 4.8 min.", "r²SCAN+rVV10 single point with band energies, 3 runs (18 atoms, 20 k-points, bands at 59 k-points): 16 to 22 s each on 16 vCPUs (AMD EPYC), summing to 56 s.", "Together these used 92 vCPU-minutes."]}}